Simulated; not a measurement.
{"formula": "CsGeVI6", "space_group": "C2", "property": "electric field gradients and quadrupole couplings", "method": {"name": "r²SCAN+U+rVV10 (U = 1 eV on V)", "program": "dft", "known_error": "In our tests on 74 crystals, none a known magnet or with a U, 83 quadrupole couplings lay typically 10% from the measured ones, but small ones can be far off, and in four salts with nearly degenerate d orbitals Fe's Mössbauer splittings were mostly 1.6 to 3 times too large."}, "notes": ["The gradients are for atoms at rest. Vzz is the tensor's principal value of largest size. A coupling is the size of eQVzz/h, for the isotope's tabulated quadrupole moment Q (Stone, IAEA, INDC(NDS)-0833, 2021). A site's number counts its element's sites in the structure's order.", "Spin–orbit coupling is left out, which can move the gradients at and beside I. In our tests it moved some heavy elements' by next to nothing, and Bi's in Bi₂Se₃ by over half.", "The gradients are those of the magnetic state, whose order, uneven filling of the orbitals or slight distortion can give a site a gradient or an asymmetry that the structure's symmetry forbids. Where it makes a site's atoms differ, the largest is given. An NQR line leaves out the hyperfine field of that order, which would split it.", "The remaining notes are on the crystal's structure and ground state.", "The crystal's structure is within 0.1 Å of space group P312.", "In our tests on five chlorides and bromides, the gap in r²SCAN with a U was up to 1.5 eV too narrow.", "With spin–orbit coupling a gap in r²SCAN+U+rVV10 is usually too narrow, so it needn't be nearer the real one than the gap without.", "r²SCAN+U+rVV10 can choose the wrong magnetic order, or give one to a crystal that really has none.", "With a U, an order of the d orbitals can distort a crystal far more than it really does."], "caution": "The crystal's structure or ground state is in some doubt; see the notes after the results.", "structure": {"cell": {"a": 7.359, "b": 12.787, "c": 8.614, "beta": 90.03}, "sites": [["Cs", "2a", 0, 0, 0], ["Ge", "2b", 0, 0.3344, 0.5], ["V", "2b", 0, 0.6675, 0.5], ["I", "4c", 0.1389, 0.509, 0.6891], ["I", "4c", 0.1654, 0.8163, 0.6881], ["I", "4c", 0.1942, 0.1759, 0.6896]], "relaxed_in": "r²SCAN+U+rVV10 (U = 1 eV on V)", "starting_structure": "a calculated one from the Alexandria database"}, "values": {"sites": {"Cs": {"Vzz_1e21_V_per_m2": -5.29, "asymmetry": 0.01, "isotope": "133Cs", "quadrupole_coupling_size_MHz": 0.439, "highest_NQR_line_MHz": 0.094}, "Ge": {"Vzz_1e21_V_per_m2": -0.146, "asymmetry": 0.64, "isotope": "73Ge", "quadrupole_coupling_size_MHz": 0.692, "highest_NQR_line_MHz": 0.111}, "V": {"Vzz_1e21_V_per_m2": 6.05, "asymmetry": 0.02, "isotope": "51V", "quadrupole_coupling_size_MHz": 7.6, "highest_NQR_line_MHz": 1.63}, "I1": {"Vzz_1e21_V_per_m2": -31.5, "asymmetry": 0.31, "Vzz_axis": "at 90° to its shortest bond (to V)", "isotope": "127I", "quadrupole_coupling_size_MHz": 524, "highest_NQR_line_MHz": 154}, "I2": {"Vzz_1e21_V_per_m2": -30.3, "asymmetry": 0.31, "Vzz_axis": "at 89° to its shortest bond (to V)", "isotope": "127I", "quadrupole_coupling_size_MHz": 504, "highest_NQR_line_MHz": 148}, "I3": {"Vzz_1e21_V_per_m2": -29.9, "asymmetry": 0.36, "Vzz_axis": "at 89° to its shortest bond (to V)", "isotope": "127I", "quadrupole_coupling_size_MHz": 497, "highest_NQR_line_MHz": 146}}}, "ground_state": {"method": "r²SCAN+U+rVV10", "program": "dft", "energy_above_hull_meV_per_atom": 95, "magnetic_order": "ferromagnetic", "kind_of_order_is_decided_in_this_method": false}, "notes_on_the_results": {"notes": ["By Löwdin's projections, I1's p orbital along the axis of Vzz holds 1.92 electrons, and the two across it 1.68 each on average; I2's p orbital along the axis of Vzz holds 1.92 electrons, and the two across it 1.68 each on average; I3's p orbital along the axis of Vzz holds 1.92 electrons, and the two across it 1.68 each on average. These counts move charge from anions to cations, so they compare only between sites with like neighbours, and to about 0.03 electron. In our tests such counts followed large changes of a gradient, but not always those of about 10%.", "The remaining notes are on the crystal's structure and ground state.", "The crystal's relaxation began in space group P312 with 9 atoms in the primitive cell, and didn't keep that symmetry.", "The magnetic order is undecided, since the lowest states are too close to rank with confidence.", "The electrons with a U may settle in several states, and this is the lowest that a search found in this cell."]}, "run_times": {"this_property": ["r²SCAN+U+rVV10 single point with electric field gradients (9 atoms, 192 k-points, spin-polarised): 43 s on 16 vCPUs (AMD EPYC).", "r²SCAN+U+rVV10 single point (9 atoms, 192 k-points, spin-polarised): 55 s on 16 vCPUs (AMD EPYC).", "Together these used 26 vCPU-minutes."]}}